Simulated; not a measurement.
{"formula": "Mn3GeN", "space_group": "Pm-3m", "property": "plasma frequency and Fermi velocity", "method": {"name": "r²SCAN", "program": "The DFT code and BoltzTraP2 26.3.1", "known_error": "In our tests on 28 metals, its plasma frequencies missed the measured ones by 13% in the median and were mostly too high, most of all in the magnets Fe and FeSn, at 1.7 and 2.6 times the measured."}, "notes": ["BoltzTraP2 interpolated the bands from 693 irreducible k-points. The sums over the Fermi surface are at 300 K, without spin–orbit coupling, averaged over magnetic domains. The plasma frequency is Drude's, unscreened. All electrons are taken to have one mean free path λ, which isn't calculated. Correlations that make electrons heavier are left out.", "These are the figures of the magnetic order that is given, and can change much with that order.", "The remaining notes are on the crystal's structure and ground state.", "r²SCAN can give a metal moments that are too large, or that the real one lacks, and can choose the wrong order.", "r²SCAN's large moments on Mn made several metals' volumes over 5% too large in our tests."], "caution": "The crystal's structure or ground state is in some doubt; see the notes after the results.", "values": {"plasma_frequency_eV": 3.98, "rms_fermi_velocity_1e5_m_per_s": 4.33, "resistivity_times_mean_free_path_1e-16_ohm_m2": 15.1, "spin_polarisation_of_current_percent": 33}, "structure": {"cell": {"a": 4.003}, "sites": [["Mn", "3c", 0, 0.5, 0.5], ["Ge", "1a", 0, 0, 0], ["N", "1b", 0.5, 0.5, 0.5]], "relaxed_in": "r²SCAN", "starting_structure": "a calculated one from the Open Quantum Materials Database"}, "ground_state": {"method": "r²SCAN", "program": "dft", "energy_above_hull_meV_per_atom": 29, "magnetic_order": "ferrimagnetic"}, "notes_on_the_results": {"notes": ["The mean plasma frequency is 3.24 eV for the majority spin and 2.31 eV for the minority spin, which add in squares. In these sums the two spins have 0.18 and 0.24 states per eV and atom, with root-mean-square velocities of 5.40 and 3.32 × 10⁵ m/s. With one relaxation time, the current's spin polarisation is 33%, in favour of the majority spin.", "The remaining notes are on the crystal's structure and ground state.", "The crystal lies 29 meV per atom above another structure of this formula, one built by analogy with a form of V₃GeN, in space group Cmcm.", "A non-collinear magnetic order, of which none was calculated, is likely to be lower.", "In its magnetic order, a distortion strains the crystal by up to 0.9%, which is averaged out in the structure that is given."]}, "run_times": {"this_property": ["r²SCAN single point with band energies (5 atoms, 1,296 k-points, bands at 115 k-points, spin-polarised): 9 s on 4 vCPUs (AMD EPYC).", "r²SCAN single point with band energies, 4 runs (5 atoms, 1,296 k-points, spin-polarised): from 4 s (bands at 292 k-points) to 17 s (bands at 693 k-points) on 16 vCPUs, summing to 37 s.", "BoltzTraP2, band interpolation and Boltzmann transport, 3 runs (5 atoms, 8 bands): from 11 s (115 irreducible k-points) to 13 s (693 irreducible k-points) on 4 vCPUs (AMD EPYC), summing to 36 s.", "Together these used 13 vCPU-minutes."]}}